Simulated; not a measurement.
{"series": "Guests making the same hops into vacancies of amorphous Ni₅₅W₄₅: hop 3, between sites of Ni", "what_changes": "the guest", "about": "These values are gathered from the members' own records, and the series may have further members that aren't given here. A pair of members is compared in the methods that have both. The methods disagree on it if two put it in opposite orders, each by more than any stated margin, and it's otherwise too close to tell if one is within that margin. Signs are counted likewise. A percentage is null where the mean size is within the margin. Agreement between methods doesn't show that they're right.", "quantities": [{"quantity": "the energy of putting the guest on that site, against both elements, in eV", "methods_and_checks": ["Plane-wave PAW DFT, on paths that a learned potential proposed, in cells of 100 to 120 atoms that learned potentials quenched. The other methods are single points on them, and PBEsol's and RPBE's are scaled to their own volumes. This missed its check. In 14 cases in glasses of metals alone, changes between guests in the main method's mean activation over the host's own atom were set against those in measured activation energies of diffusion (Hahn et al., 1987; Dörner and Mehrer, 1991; Sharma et al., 1994; Faupel et al., 2003). They were off by a mean of 0.28 eV, or 99% of their measured size, and 3 of the 6 over 0.3 eV had the right sign. No barrier, binding, substitution energy or vacancy's energy was checked by itself. Sites differ, and one guest's barriers in one host scatter by a median 60% of their mean."], "members": [{"member": "Li", "r²SCAN": 0.54, "PBEsol": 0.63, "RPBE": 0.52}, {"member": "Be", "r²SCAN": -0.12, "PBEsol": -0.01, "RPBE": -0.04}, {"member": "B", "r²SCAN": 0.86, "PBEsol": 0.91, "RPBE": 0.86}, {"member": "Na", "r²SCAN": 2.59, "PBEsol": 2.74, "RPBE": 2.67}, {"member": "Al", "r²SCAN": -1.12, "PBEsol": -0.99, "RPBE": -0.93}, {"member": "Si", "r²SCAN": -0.96, "PBEsol": -1.01, "RPBE": -0.77}, {"member": "K", "r²SCAN": 5.68, "PBEsol": 5.59, "RPBE": 5.63}, {"member": "Ti", "r²SCAN": -0.83, "PBEsol": -0.74, "RPBE": -0.71}, {"member": "V", "r²SCAN": -0.31, "PBEsol": -0.19, "RPBE": -0.21}, {"member": "Cr"}, {"member": "Mn"}, {"member": "Fe"}, {"member": "Co"}, {"member": "Cu", "r²SCAN": 0.31, "PBEsol": 0.37, "RPBE": 0.37}, {"member": "Zn", "r²SCAN": -0.11, "PBEsol": -0.03, "RPBE": 0.06}, {"member": "Ga", "r²SCAN": -0.61, "PBEsol": -0.56, "RPBE": -0.39}, {"member": "Ge", "r²SCAN": -0.33, "PBEsol": -0.39, "RPBE": -0.22}, {"member": "Y", "r²SCAN": 1.06, "PBEsol": 0.97, "RPBE": 0.9}, {"member": "Zr", "r²SCAN": -0.28, "PBEsol": -0.3, "RPBE": -0.27}, {"member": "Nb", "r²SCAN": -0.14, "PBEsol": -0.09, "RPBE": -0.12}, {"member": "Mo", "r²SCAN": 0.18, "PBEsol": 0.2, "RPBE": 0.19}, {"member": "Ru", "r²SCAN": -0.09, "PBEsol": 0.02, "RPBE": -0.01}, {"member": "Rh", "r²SCAN": -0.37, "PBEsol": -0.29, "RPBE": -0.29}, {"member": "Pd", "r²SCAN": 0.01, "PBEsol": -0.03, "RPBE": 0.03}, {"member": "Ag", "r²SCAN": 1.28, "PBEsol": 1.17, "RPBE": 1.27}, {"member": "In", "r²SCAN": 0.51, "PBEsol": 0.58, "RPBE": 0.77}, {"member": "Sn", "r²SCAN": 0.22, "PBEsol": 0.25, "RPBE": 0.4}, {"member": "Sb", "r²SCAN": 0.48, "PBEsol": 0.42, "RPBE": 0.58}, {"member": "La", "r²SCAN": 2.29, "PBEsol": 2.07, "RPBE": 2.03}, {"member": "Hf", "r²SCAN": -0.54, "PBEsol": -0.51, "RPBE": -0.44}, {"member": "Ta", "r²SCAN": -0.34, "PBEsol": -0.26, "RPBE": -0.28}, {"member": "W", "r²SCAN": 0.26, "PBEsol": 0.26, "RPBE": 0.26}, {"member": "Re", "r²SCAN": -0.02, "PBEsol": 0.08, "RPBE": 0.07}, {"member": "Ir", "r²SCAN": -0.56, "PBEsol": -0.42, "RPBE": -0.43}, {"member": "Pt", "r²SCAN": -0.62, "PBEsol": -0.54, "RPBE": -0.51}, {"member": "Au", "r²SCAN": 0.57, "PBEsol": 0.51, "RPBE": 0.6}, {"member": "Bi", "r²SCAN": 2.06, "PBEsol": 1.9, "RPBE": 2.02}]}, {"quantity": "the guest's binding to the vacancy, positive where they attract, in eV", "methods_and_checks": ["Plane-wave PAW DFT, on paths that a learned potential proposed, in cells of 100 to 120 atoms that learned potentials quenched. The other methods are single points on them, and PBEsol's and RPBE's are scaled to their own volumes. This missed its check. In 14 cases in glasses of metals alone, changes between guests in the main method's mean activation over the host's own atom were set against those in measured activation energies of diffusion (Hahn et al., 1987; Dörner and Mehrer, 1991; Sharma et al., 1994; Faupel et al., 2003). They were off by a mean of 0.28 eV, or 99% of their measured size, and 3 of the 6 over 0.3 eV had the right sign. No barrier, binding, substitution energy or vacancy's energy was checked by itself. Sites differ, and one guest's barriers in one host scatter by a median 60% of their mean."], "members": [{"member": "Li", "r²SCAN": -0.36, "PBEsol": -0.36, "RPBE": -0.34}, {"member": "Be", "r²SCAN": -0.09, "PBEsol": -0.11, "RPBE": -0.08}, {"member": "B", "r²SCAN": 0.25, "PBEsol": 0.28, "RPBE": 0.22}, {"member": "Na", "r²SCAN": -0.56, "PBEsol": -0.58, "RPBE": -0.51}, {"member": "Al", "r²SCAN": -0.4, "PBEsol": -0.44, "RPBE": -0.33}, {"member": "Si", "r²SCAN": 0.04, "PBEsol": 0.02, "RPBE": 0.07}, {"member": "K", "note": "The guest's places with and without the vacancy are 1.1 Å apart, so the difference between two sites might count as binding."}, {"member": "Ti", "r²SCAN": -0.49, "PBEsol": -0.48, "RPBE": -0.42}, {"member": "V", "r²SCAN": -0.22, "PBEsol": -0.23, "RPBE": -0.16}, {"member": "Cr"}, {"member": "Mn"}, {"member": "Fe"}, {"member": "Co"}, {"member": "Cu", "r²SCAN": -0.16, "PBEsol": -0.15, "RPBE": -0.15}, {"member": "Zn", "note": "Its record lists a doubt.", "r²SCAN": -0.32, "PBEsol": -0.34, "RPBE": -0.27}, {"member": "Ga", "note": "Its record lists a doubt.", "r²SCAN": -0.26, "PBEsol": -0.29, "RPBE": -0.22}, {"member": "Ge", "r²SCAN": -0.04, "PBEsol": -0.05, "RPBE": -0.07}, {"member": "Y", "note": "Its record lists a doubt.", "r²SCAN": -0.21, "PBEsol": -0.28, "RPBE": -0.27}, {"member": "Zr", "r²SCAN": -0.69, "PBEsol": -0.7, "RPBE": -0.6}, {"member": "Nb", "r²SCAN": -0.35, "PBEsol": -0.37, "RPBE": -0.3}, {"member": "Mo", "r²SCAN": -0.19, "PBEsol": -0.22, "RPBE": -0.16}, {"member": "Ru", "r²SCAN": -0.03, "PBEsol": -0.05, "RPBE": 0.02}, {"member": "Rh", "note": "Its record lists a doubt.", "r²SCAN": -0.03, "PBEsol": -0.04, "RPBE": 0.0}, {"member": "Pd", "note": "Its record lists a doubt.", "r²SCAN": -0.14, "PBEsol": -0.14, "RPBE": -0.11}, {"member": "Ag", "r²SCAN": -0.27, "PBEsol": -0.26, "RPBE": -0.25}, {"member": "In", "r²SCAN": -0.43, "PBEsol": -0.45, "RPBE": -0.37}, {"member": "Sn", "note": "Its record lists a doubt.", "r²SCAN": -0.33, "PBEsol": -0.36, "RPBE": -0.28}, {"member": "Sb", "r²SCAN": -0.16, "PBEsol": -0.18, "RPBE": -0.16}, {"member": "La", "note": "The guest's places with and without the vacancy are 1.1 Å apart, so the difference between two sites might count as binding."}, {"member": "Hf", "r²SCAN": -0.71, "PBEsol": -0.73, "RPBE": -0.61}, {"member": "Ta", "r²SCAN": -0.41, "PBEsol": -0.42, "RPBE": -0.35}, {"member": "W", "r²SCAN": -0.21, "PBEsol": -0.25, "RPBE": -0.18}, {"member": "Re", "r²SCAN": -0.12, "PBEsol": -0.14, "RPBE": -0.07}, {"member": "Ir", "r²SCAN": 0.02, "PBEsol": -0.01, "RPBE": 0.05}, {"member": "Pt", "r²SCAN": -0.05, "PBEsol": -0.06, "RPBE": -0.03}, {"member": "Au", "note": "Its record lists a doubt.", "r²SCAN": -0.15, "PBEsol": -0.15, "RPBE": -0.14}, {"member": "Bi", "r²SCAN": -0.17, "PBEsol": -0.19, "RPBE": -0.2}]}, {"quantity": "the hop's barrier, in eV", "methods_and_checks": ["Plane-wave PAW DFT, on paths that a learned potential proposed, in cells of 100 to 120 atoms that learned potentials quenched. The other methods are single points on them, and PBEsol's and RPBE's are scaled to their own volumes. This missed its check. In 14 cases in glasses of metals alone, changes between guests in the main method's mean activation over the host's own atom were set against those in measured activation energies of diffusion (Hahn et al., 1987; Dörner and Mehrer, 1991; Sharma et al., 1994; Faupel et al., 2003). They were off by a mean of 0.28 eV, or 99% of their measured size, and 3 of the 6 over 0.3 eV had the right sign. No barrier, binding, substitution energy or vacancy's energy was checked by itself. Sites differ, and one guest's barriers in one host scatter by a median 60% of their mean."], "members": [{"member": "Li", "note": "From both sites the guest relaxed to within 1 Å of one place, so it makes no hop between them."}, {"member": "Be", "r²SCAN": 1.64, "PBEsol": 1.66, "RPBE": 1.54}, {"member": "B", "r²SCAN": 0.5, "PBEsol": 0.63, "RPBE": 0.5}, {"member": "Na", "note": "From both sites the guest relaxed to within 1 Å of one place, so it makes no hop between them."}, {"member": "Al", "note": "From both sites the guest relaxed to within 1 Å of one place, so it makes no hop between them."}, {"member": "Si", "r²SCAN": 1.65, "PBEsol": 1.63, "RPBE": 1.49}, {"member": "K", "note": "From both sites the guest relaxed to within 1 Å of one place, so it makes no hop between them."}, {"member": "Ti", "note": "From both sites the guest relaxed to within 1 Å of one place, so it makes no hop between them."}, {"member": "V", "note": "From both sites the guest relaxed to within 1 Å of one place, so it makes no hop between them."}, {"member": "Cr"}, {"member": "Mn"}, {"member": "Fe"}, {"member": "Co"}, {"member": "Ni", "r²SCAN": 1.86, "PBEsol": 1.93, "RPBE": 1.76}, {"member": "Cu", "r²SCAN": 1.78, "PBEsol": 1.85, "RPBE": 1.67}, {"member": "Zn", "note": "Its record lists a doubt.", "r²SCAN": 1.67, "PBEsol": 1.74, "RPBE": 1.58}, {"member": "Ga", "note": "Its record lists a doubt.", "r²SCAN": 1.6, "PBEsol": 1.65, "RPBE": 1.49}, {"member": "Ge", "r²SCAN": 1.45, "PBEsol": 1.45, "RPBE": 1.29}, {"member": "Y", "note": "From both sites the guest relaxed to within 1 Å of one place, so it makes no hop between them."}, {"member": "Zr", "note": "From both sites the guest relaxed to within 1 Å of one place, so it makes no hop between them."}, {"member": "Nb", "note": "From both sites the guest relaxed to within 1 Å of one place, so it makes no hop between them."}, {"member": "Mo", "note": "From both sites the guest relaxed to within 1 Å of one place, so it makes no hop between them."}, {"member": "Ru", "note": "From both sites the guest relaxed to within 1 Å of one place, so it makes no hop between them."}, {"member": "Rh", "note": "Its record lists a doubt.", "r²SCAN": 1.85, "PBEsol": 1.93, "RPBE": 1.77}, {"member": "Pd", "note": "Its record lists a doubt.", "r²SCAN": 1.76, "PBEsol": 1.87, "RPBE": 1.68}, {"member": "Ag", "note": "From both sites the guest relaxed to within 1 Å of one place, so it makes no hop between them."}, {"member": "In", "note": "From both sites the guest relaxed to within 1 Å of one place, so it makes no hop between them."}, {"member": "Sn", "note": "Its record lists a doubt.", "r²SCAN": 1.46, "PBEsol": 1.48, "RPBE": 1.31}, {"member": "Sb", "r²SCAN": 1.44, "PBEsol": 1.41, "RPBE": 1.24}, {"member": "La", "note": "From both sites the guest relaxed to within 1 Å of one place, so it makes no hop between them."}, {"member": "Hf", "note": "From both sites the guest relaxed to within 1 Å of one place, so it makes no hop between them."}, {"member": "Ta", "note": "From both sites the guest relaxed to within 1 Å of one place, so it makes no hop between them."}, {"member": "W", "note": "From both sites the guest relaxed to within 1 Å of one place, so it makes no hop between them."}, {"member": "Re", "note": "From both sites the guest relaxed to within 1 Å of one place, so it makes no hop between them."}, {"member": "Ir", "r²SCAN": 2.12, "PBEsol": 2.18, "RPBE": 2.02}, {"member": "Pt", "r²SCAN": 2.02, "PBEsol": 2.09, "RPBE": 1.9}, {"member": "Au", "note": "Its record lists a doubt.", "r²SCAN": 1.78, "PBEsol": 1.88, "RPBE": 1.65}, {"member": "Bi", "note": "From both sites the guest relaxed to within 1 Å of one place, so it makes no hop between them."}]}, {"quantity": "the energy of forming the vacancy beside the guest and making the hop, over that for the host's own atom, in eV", "methods_and_checks": ["Plane-wave PAW DFT, on paths that a learned potential proposed, in cells of 100 to 120 atoms that learned potentials quenched. The other methods are single points on them, and PBEsol's and RPBE's are scaled to their own volumes. This missed its check. In 14 cases in glasses of metals alone, changes between guests in the main method's mean activation over the host's own atom were set against those in measured activation energies of diffusion (Hahn et al., 1987; Dörner and Mehrer, 1991; Sharma et al., 1994; Faupel et al., 2003). They were off by a mean of 0.28 eV, or 99% of their measured size, and 3 of the 6 over 0.3 eV had the right sign. No barrier, binding, substitution energy or vacancy's energy was checked by itself. Sites differ, and one guest's barriers in one host scatter by a median 60% of their mean."], "members": [{"member": "Li", "note": "From both sites the guest relaxed to within 1 Å of one place, so it makes no hop between them."}, {"member": "Be", "r²SCAN": -0.13, "PBEsol": -0.16, "RPBE": -0.14}, {"member": "B", "r²SCAN": -1.61, "PBEsol": -1.57, "RPBE": -1.47}, {"member": "Na", "note": "From both sites the guest relaxed to within 1 Å of one place, so it makes no hop between them."}, {"member": "Al", "note": "From both sites the guest relaxed to within 1 Å of one place, so it makes no hop between them."}, {"member": "Si", "r²SCAN": -0.26, "PBEsol": -0.31, "RPBE": -0.34}, {"member": "K", "note": "From both sites the guest relaxed to within 1 Å of one place, so it makes no hop between them."}, {"member": "Ti", "note": "From both sites the guest relaxed to within 1 Å of one place, so it makes no hop between them."}, {"member": "V", "note": "From both sites the guest relaxed to within 1 Å of one place, so it makes no hop between them."}, {"member": "Cr"}, {"member": "Mn"}, {"member": "Fe"}, {"member": "Co"}, {"member": "Cu", "r²SCAN": 0.07, "PBEsol": 0.07, "RPBE": 0.06}, {"member": "Zn", "note": "Its record lists a doubt.", "r²SCAN": 0.12, "PBEsol": 0.15, "RPBE": 0.09}, {"member": "Ga", "note": "Its record lists a doubt.", "r²SCAN": -0.01, "PBEsol": 0.02, "RPBE": -0.05}, {"member": "Ge", "r²SCAN": -0.38, "PBEsol": -0.42, "RPBE": -0.4}, {"member": "Y", "note": "From both sites the guest relaxed to within 1 Å of one place, so it makes no hop between them."}, {"member": "Zr", "note": "From both sites the guest relaxed to within 1 Å of one place, so it makes no hop between them."}, {"member": "Nb", "note": "From both sites the guest relaxed to within 1 Å of one place, so it makes no hop between them."}, {"member": "Mo", "note": "From both sites the guest relaxed to within 1 Å of one place, so it makes no hop between them."}, {"member": "Ru", "note": "From both sites the guest relaxed to within 1 Å of one place, so it makes no hop between them."}, {"member": "Rh", "note": "Its record lists a doubt.", "r²SCAN": 0.01, "PBEsol": 0.05, "RPBE": 0.01}, {"member": "Pd", "note": "Its record lists a doubt.", "r²SCAN": 0.04, "PBEsol": 0.08, "RPBE": 0.03}, {"member": "Ag", "note": "From both sites the guest relaxed to within 1 Å of one place, so it makes no hop between them."}, {"member": "In", "note": "From both sites the guest relaxed to within 1 Å of one place, so it makes no hop between them."}, {"member": "Sn", "note": "Its record lists a doubt.", "r²SCAN": -0.07, "PBEsol": -0.08, "RPBE": -0.17}, {"member": "Sb", "r²SCAN": -0.26, "PBEsol": -0.34, "RPBE": -0.36}, {"member": "La", "note": "From both sites the guest relaxed to within 1 Å of one place, so it makes no hop between them."}, {"member": "Hf", "note": "From both sites the guest relaxed to within 1 Å of one place, so it makes no hop between them."}, {"member": "Ta", "note": "From both sites the guest relaxed to within 1 Å of one place, so it makes no hop between them."}, {"member": "W", "note": "From both sites the guest relaxed to within 1 Å of one place, so it makes no hop between them."}, {"member": "Re", "note": "From both sites the guest relaxed to within 1 Å of one place, so it makes no hop between them."}, {"member": "Ir", "r²SCAN": 0.23, "PBEsol": 0.26, "RPBE": 0.2}, {"member": "Pt", "r²SCAN": 0.21, "PBEsol": 0.23, "RPBE": 0.17}, {"member": "Au", "note": "Its record lists a doubt.", "r²SCAN": 0.06, "PBEsol": 0.11, "RPBE": 0.03}, {"member": "Bi", "note": "From both sites the guest relaxed to within 1 Å of one place, so it makes no hop between them."}]}]}